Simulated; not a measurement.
{"material": "amorphous Tb₀.₈Sr₀.₂O₁.₄ on 4H-SiC", "family": "amorphous insulators on GaN and silicon carbide", "design": {"channel": "4H-SiC", "host": "Tb", "guest": "Sr", "share": 0.2, "nitrogen": 0}, "what": "band alignment of amorphous Tb₀.₈Sr₀.₂O₁.₄ on 4H-SiC(0001)", "method": "The line-up is the mean of 10 stacks in r²SCAN, and the insulator's edges are the median of 6 vibrating cells in dielectric-dependent PBE0. All were quenched with the learned potential PET-MAD. The channel's edges are HSE06's, with spin–orbit coupling. The code is our DFT code, but for the channel's lattice and spin–orbit shift and the permittivity, which are VASP's. The interfaces are abrupt, with no interlayer. A stack has a gap if r²SCAN gives it over 0.3 eV at its one k-point. The others are averaged in, and the barriers are unsound if they are the majority. The optical permittivity is from r²SCAN in VASP.", "check_against_measurements": {"summary": "Barriers for holes were compared with 18 photoemission values from three groups, mostly of simple oxides on GaN. A change of insulator within one group's values was 0.63 eV off, against 1.03 eV for predicting no change, but among the metal oxides alone it was hardly better than predicting no change. Barriers for electrons failed the same check (1.6 eV off, no better than no change), and oxynitrides, the interface's own dipole and the other properties are unchecked.", "properties": {"barrier for holes": {"bar": "missed, with an error in a change of 0.63 eV, where 0.5 was allowed and predicting no change gives 1.03", "least_change_taken_as_resolved": "0.65 eV"}}, "failed": {"barrier for electrons": "an error in a change of 1.63 eV, against a bar of 0.50 and 1.60 for predicting no change"}}, "known_limit": "Against 12 measured cases on GaN and SiC, ten of this method's conduction edges were within about 0.8 eV, as often high as low. MgO's was about 3 eV too low, and that of an oxide of Al and Ti 1.5 eV too high. So a change in the barrier for electrons between insulators was no better than predicting none. Where our DFT code holds a lanthanide's 4f shell in the core, it uses pslibrary's PAW files with an added f projector. That projector was set by agreement with VASP, so a repeat in VASP isn't wholly independent.", "caveats": ["The learned potential treated Tb as Y. DFT has Tb with its 4f shell in the core, so the edges leave out any 4f levels.", "By our own rule, a cell is partly crystallised if its cations' strongest Bragg peak is over half a perfect crystal's. Glassy ones have 0.15 to 0.4 of it, and some lie between.", "The hybrid's gaps of these glasses can miss those of real films by about 2 eV either way. Silica's is 9.9 eV against a measured 8.9 (Afanas'ev and Stesmans, 2000), and MgO's barriers on GaN are 2.3 eV for holes and 0.1 for electrons, against a measured 1.2 and 2.8 (Supardan and colleagues, 2019)."], "percent_of_stacks_with_a_gap": 100.0, "channel_gap_ev": 3.137, "values": {"electron_barrier_ev": -0.188, "hole_barrier_ev": 2.224, "insulator_gap_ev": 5.173, "density_g_cm3": 7.022, "optical_permittivity": 3.697}, "standard_errors_of_sampling": {"electron_barrier_ev": 0.204, "hole_barrier_ev": 0.193, "insulator_gap_ev": 0.098, "density_g_cm3": 0.04, "optical_permittivity": 0.029}, "partly_crystallised_but_counted_with_the_rest": {"stacks": "0 of 10", "cells_of_the_glass": "1 of 6"}, "definitions": "The barrier for holes is the channel's valence edge less the insulator's, and that for electrons is the insulator's conduction edge less the channel's. By our own rule, the glass's valence edge passes over one filled level for every 20 anions, which in oxides usually puts it 0.2 to 0.7 eV under the highest, and with nitrogen can put it further. Its conduction edge passes over up to as many empty levels that are spread over fewer than ten atoms.", "run_times": ["r²SCAN and HSE06 on the channel's crystal in our DFT code (8 atoms): 8 s on 16 vCPUs (Intel Xeon).", "melt, quench and vibrations of the glass with PET-MAD, 6 runs (96 atoms): 1,608 to 1,834 s each on 4 vCPUs (AMD EPYC).", "r²SCAN relaxation of the glass in our DFT code, 6 runs (96 atoms): 208 to 1,047 s each on 16 vCPUs (Intel Xeon).", "levels of the glass in our DFT code, once with HSE06 and twice with dielectric-dependent PBE0, 6 runs (96 atoms): 260 to 609 s each on 16 vCPUs (Intel Xeon).", "melt and quench of the insulator on the channel with PET-MAD, 10 runs (276 atoms): 628 to 2,220 s each on 16 vCPUs (AMD EPYC, Intel Xeon).", "r²SCAN relaxation of the stack in our DFT code, 10 runs (372 atoms): 329 to 568 s each on 16 vCPUs (Intel Xeon)."]}